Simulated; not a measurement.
{"formula": "C5H12N2S", "space_group": "C2/c", "property": "orbital make-up of the electronic states", "method": {"name": "r²SCAN+rVV10, with Löwdin's projections of the states", "program": "our DFT code", "known_error": "In our tests on 61 crystals, our DFT code and VASP agreed within 0.05 eV on a centre and 1 point on a share nine times in ten, but another choice of orbitals often changes a share by 10 to 60% of itself, and typically moves a centre by 0.1 eV, or by 0.3 for an early metal's d and 0.7 for a metal's p."}, "notes": ["Our DFT code projects the states on free atoms' orbitals, made orthogonal by Löwdin's method, and our own script averages over energy, so counts and shares are approximate.", "A shell's centre is the mean energy of the middle 80% of its filled states, over all its element's atoms, and its marks are the means around their 10% and 90% points. Its count includes its share of the bonds, so a formally empty shell has one too.", "What a shell has below the lowest energy that is counted, as in the 2s bands of N, O and F, is left out, so its count can be short.", "Energies are from the valence-band top, and states are counted down to −12 eV. A shell may have gaps between its marks, so its centre is a mean and needn't be a level. Weight in a distant band can pull a mark far out, and the centre too.", "The shares of the highest filled and the lowest empty state are means over any states that are degenerate with them. Those within 0.3 eV can differ, since a flatter band nearby can outweigh that state.", "The rest of the states lies in shells that aren't named, such as most elements' outer s, or in no orbital, as between the atoms.", "The remaining notes are on the crystal's structure and ground state.", "In a crystal of molecules, the gap in r²SCAN+rVV10 was typically 35 to 45% narrower than by G₀W₀ in our tests."], "values": {"filled_shells": {"C 2p": {"electrons_per_atom": 2.8, "centre_eV": -5.82, "lower_mark_eV": -8.3, "upper_mark_eV": -4.0}, "H 1s": {"electrons_per_atom": 0.6, "centre_eV": -5.64, "lower_mark_eV": -8.3, "upper_mark_eV": -3.2}, "N 2p": {"electrons_per_atom": 3.0, "centre_eV": -5.0, "lower_mark_eV": -8.6, "upper_mark_eV": -0.7}, "S 3p": {"electrons_per_atom": 4.5, "centre_eV": -1.47, "lower_mark_eV": -5.1, "upper_mark_eV": -0.2}}, "shares_within_0.3_eV_of_the_valence_band_top_percent": {"S 3p": 71, "N 2p": 19, "C 2p": 5, "H 1s": 4, "the rest": 2}, "shares_within_0.3_eV_of_the_conduction_band_bottom_percent": {"C 2p": 47, "N 2p": 21, "S 3p": 14, "H 1s": 8, "the rest": 10}, "shares_of_the_highest_filled_state_percent": {"S 3p": 73, "N 2p": 17, "C 2p": 6, "H 1s": 2, "the rest": 1}, "shares_of_the_lowest_empty_state_percent": {"C 2p": 46, "N 2p": 19, "S 3p": 16, "H 1s": 8, "the rest": 11}}, "structure": {"cell": {"a": 5.273, "b": 11.979, "c": 10.82, "beta": 95.93}, "sites": [["C", "4e", 0, 0.036, 0.25], ["C", "8f", 0.0133, 0.2005, 0.114], ["C", "8f", 0.1901, 0.4533, 0.9037], ["H", "8f", 0.026, 0.1886, 0.4866], ["H", "8f", 0.049, 0.3892, 0.9189], ["H", "8f", 0.0971, 0.477, 0.3531], ["H", "8f", 0.1468, 0.2699, 0.1319], ["H", "8f", 0.1628, 0.2211, 0.347], ["H", "8f", 0.2247, 0.0179, 0.0052], ["N", "8f", 0.1199, 0.0963, 0.1671], ["S", "4e", 0, 0.8947, 0.25]], "relaxed_in": "r²SCAN+rVV10", "starting_structure": "a measured one from the Crystallography Open Database"}, "ground_state": {"method": "r²SCAN+rVV10", "program": "our DFT code", "energy_above_hull_meV_per_atom": 147, "magnetic_order": "none"}, "notes_on_the_results": {"notes": ["The remaining notes are on the crystal's structure and ground state.", "Another structure of this formula, in space group P2_1/c, made of separate C₅H₁₂N₂S molecules whose atoms are bonded differently, lies 54 meV per atom below the crystal."]}, "run_times": {"this_property": ["Our DFT code, r²SCAN+rVV10 single point with density of states (40 atoms, 75 k-points, 864-point k-mesh for the density of states): 48 s on 16 vCPUs (Intel Xeon)."]}}